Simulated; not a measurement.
{"material": "amorphous Si₅₇B₄₃ oxide", "family": "silicate glasses and oxynitrides", "design": {"base": "Si", "second": "B", "second_percent": 43, "third": null, "third_percent": 0, "fourth": null, "fourth_percent": 0, "nitrogen": 0}, "nominal_atomic_percent": {"B": 15.44, "O": 64.09, "Si": 20.47}, "method": "One cell of this glass, which learned potentials quenched from the melt and DFT then relaxed. One cell's values scatter about the glass's. Springs kept the hot anions from pairing. So fast a quench leaves more disorder than a real glass has, and the composition may really crystallise or unmix. VASP then calculated the cells in r²SCAN+rVV10 at one k-point, without spin. A cell counts as relaxed if no force is over 0.15 eV/Å. A learned potential proposes how the ions follow a strain or a field, and directions in which it slides are pinned. That can leave one cell's modulus a fifth too high. The moduli are Voigt's averages, an upper bound. Neighbours are counted within 1.32 times the cation's usual distance to its three nearest anions, and their means are over the cations. The mean bond length averages each kind of bond's median. The formation energy is from the elements' crystals and molecules, whose runs had their own cutoff and k-meshes, with no correction. The electrons' responses are plain r²SCAN's. The spectrum is of independent electrons on a finer mesh, with the empty bands raised by HSE06's shift. Tauc's line is fitted where α is 30,000 to 200,000 per cm, and no gap is given where it ends well below the cells' lowest transitions. The index is at 633 nm, from ε∞ in a finite field, with that spectrum's dispersion.", "check_against_measurements": {"summary": "Against measurements on dense films and bulk glasses of oxides and oxynitrides, this method's mean error, and its root-mean-square error in a change, were: density 1% low and 5% (45 cases); Young's modulus 18% low and 21% (29 cases); index 1% high and 3% (34 cases); dielectric constant κ 3% low and 37% (76 cases); Tauc gap 13% low and 23% (31 cases, and 1 with no value). Over amorphous materials of all sorts, they were 1% high and 2% for 50 bond lengths, and 1% high and 13% for 53 coordination numbers. No formation energy or thermal conductivity was compared.", "properties": {"density": {"bar": "met", "least_change_taken_as_resolved": "12%"}, "Young's modulus": {"bar": "missed, with an error in a change of 21% (23% among films), against a bar of 11% and 64% for predicting no change", "least_change_taken_as_resolved": "26%"}, "refractive index": {"bar": "missed, with an error in a change of 4.1% among films, against a bar of 3.5% and 19% for predicting no change", "least_change_taken_as_resolved": "7%"}, "dielectric constant κ": {"bar": "missed, with an error in a change of 37% (45% among films), against a bar of 15% and 90% for predicting no change", "least_change_taken_as_resolved": "57%"}, "Tauc gap": {"bar": "missed, with an error in a change of 23%, against a bar of 9% and 39% for predicting no change", "least_change_taken_as_resolved": "26%"}, "mean bond length": {"bar": "missed, with an error in a change of 2.7% among films, against a bar of 2% and 22% for predicting no change", "least_change_taken_as_resolved": "4%"}, "mean coordination number": {"bar": "missed, with an error in a change of 13% (15% among films), against a bar of 10% and 69% for predicting no change", "least_change_taken_as_resolved": "17%"}}}, "atoms_in_the_cell": {"B": 16, "O": 66, "Si": 21}, "density_g_per_cm3": 1.985, "youngs_modulus_gpa": 38.378, "mean_coordination": 3.568, "mean_bond_length_angstrom": 1.526, "formation_energy_ev_per_atom": -2.799, "bulk_modulus_gpa": 22.616, "shear_modulus_gpa": 15.765, "failures": [], "structure_from_the_learned_potential": {"cubic_cell_side_angstrom": 11.493, "positions_angstrom": {"B": [[7.579, 6.805, 2.807], [3.52, 7.612, 1.238], [3.244, 8.693, 9.21], [6.194, 8.03, 7.002], [8.833, 10.982, 11.2], [7.646, 6.276, 6.507], [4.179, 0.55, 9.914], [1.726, 10.493, 2.282], [1.327, 0.382, 6.332], [4.147, 11.156, 4.566], [0.518, 5.498, 5.959], [10.485, 0.359, 9.882], [10.12, 0.877, 3.41], [5.138, 3.943, 2.063], [2.435, 7.095, 6.517], [6.791, 4.608, 3.592]], "O": [[1.282, 2.189, 9.368], [10.666, 6.17, 8.93], [0.208, 11.316, 9.588], [11.248, 4.143, 10.371], [1.162, 6.632, 6.378], [0.042, 9.009, 11.129], [6.158, 6.459, 10.667], [4.576, 1.736, 9.375], [9.035, 1.4, 4.042], [0.701, 6.506, 11.031], [10.827, 1.624, 2.525], [1.681, 1.556, 5.7], [9.643, 10.609, 0.747], [4.137, 8.309, 2.228], [1.965, 8.408, 9.574], [10.57, 6.294, 3.27], [3.685, 10.839, 5.822], [6.883, 7.322, 6.079], [7.316, 3.381, 3.845], [0.774, 5.002, 4.716], [4.254, 8.095, 9.901], [6.476, 2.947, 8.001], [8.483, 7.807, 3.078], [6.564, 9.041, 10.668], [1.773, 0.226, 7.604], [2.204, 3.955, 6.864], [3.336, 6.35, 7.255], [6.379, 7.736, 8.339], [4.136, 6.478, 0.814], [10.352, 1.684, 10.22], [9.367, 11.073, 9.943], [9.88, 3.915, 4.217], [3.995, 0.895, 4.01], [4.778, 10.187, 3.846], [1.756, 5.254, 9.06], [0.714, 10.745, 1.404], [1.444, 10.056, 3.555], [3.467, 9.56, 8.182], [3.018, 10.689, 1.886], [10.448, 11.083, 3.683], [8.907, 4.233, 8.2], [7.543, 11.302, 11.448], [4.131, 2.23, 6.844], [2.345, 8.095, 0.73], [0.274, 4.047, 2.369], [10.983, 4.945, 6.672], [5.382, 9.006, 6.535], [2.804, 8.306, 6.011], [5.104, 11.189, 10.399], [7.085, 5.026, 6.509], [2.865, 0.168, 9.988], [5.636, 4.425, 0.871], [1.948, 1.935, 2.7], [4.34, 2.845, 2.141], [6.759, 6.814, 1.698], [5.566, 10.313, 1.32], [10.776, 8.702, 4.536], [5.486, 4.663, 3.189], [7.575, 5.727, 3.663], [0.781, 2.327, 0.445], [3.252, 3.274, 4.56], [10.735, 8.577, 2.001], [0.52, 10.899, 5.792], [8.911, 6.529, 6.952], [4.207, 4.226, 8.556], [8.367, 2.747, 6.134]], "Si": [[5.855, 7.836, 9.858], [0.052, 10.157, 4.419], [11.09, 4.81, 3.625], [1.564, 0.597, 9.138], [3.835, 9.419, 6.617], [10.999, 9.76, 0.952], [4.376, 9.901, 2.309], [1.287, 8.005, 10.993], [9.869, 5.467, 7.721], [0.591, 2.489, 2.027], [4.872, 2.779, 8.193], [7.691, 3.697, 7.251], [10.109, 7.843, 3.283], [5.713, 6.054, 0.687], [0.17, 2.611, 10.484], [2.81, 2.714, 6.012], [8.687, 2.886, 4.553], [6.179, 10.468, 11.334], [2.882, 4.941, 7.971], [3.402, 2.235, 3.328], [0.361, 5.523, 9.823]]}}, "structure_relaxed_by_dft": {"cubic_cell_side_angstrom": 11.501, "positions_angstrom": {"B": [[7.582, 6.814, 2.815], [3.516, 7.619, 1.256], [3.243, 8.689, 9.215], [6.2, 8.03, 7.0], [8.845, 10.991, 11.213], [7.659, 6.283, 6.484], [4.189, 0.541, 9.919], [1.735, 10.5, 2.29], [1.335, 0.387, 6.339], [4.152, 11.172, 4.576], [0.524, 5.476, 5.963], [10.5, 0.36, 9.894], [10.131, 0.883, 3.404], [5.131, 3.949, 2.072], [2.432, 7.099, 6.511], [6.781, 4.624, 3.609]], "O": [[1.3, 2.189, 9.374], [10.671, 6.18, 8.929], [0.217, 11.322, 9.599], [11.262, 4.144, 10.368], [1.166, 6.619, 6.36], [0.047, 9.017, 11.145], [6.164, 6.459, 10.674], [4.576, 1.729, 9.372], [9.044, 1.412, 4.032], [0.685, 6.51, 11.049], [10.828, 1.621, 2.5], [1.672, 1.573, 5.713], [9.671, 10.63, 0.745], [4.119, 8.314, 2.261], [1.97, 8.389, 9.592], [10.594, 6.305, 3.275], [3.679, 10.844, 5.827], [6.899, 7.339, 6.07], [7.313, 3.394, 3.849], [0.769, 4.971, 4.719], [4.268, 8.104, 9.897], [6.467, 2.955, 7.99], [8.497, 7.812, 3.08], [6.577, 9.043, 10.654], [1.784, 0.237, 7.61], [2.199, 3.977, 6.869], [3.332, 6.366, 7.271], [6.385, 7.71, 8.334], [4.147, 6.496, 0.821], [10.376, 1.687, 10.237], [9.371, 11.095, 9.952], [9.878, 3.926, 4.206], [3.984, 0.903, 4.024], [4.795, 10.212, 3.851], [1.754, 5.271, 9.072], [0.723, 10.757, 1.411], [1.445, 10.052, 3.559], [3.446, 9.556, 8.18], [3.031, 10.699, 1.901], [10.476, 11.104, 3.693], [8.899, 4.252, 8.206], [7.551, 11.288, 11.473], [4.117, 2.24, 6.848], [2.34, 8.098, 0.741], [0.27, 4.046, 2.36], [11.005, 4.923, 6.692], [5.372, 9.002, 6.55], [2.8, 8.311, 6.001], [5.12, 11.199, 10.409], [7.085, 5.035, 6.504], [2.875, 0.151, 9.989], [5.635, 4.43, 0.879], [1.936, 1.937, 2.716], [4.333, 2.849, 2.154], [6.768, 6.817, 1.699], [5.566, 10.293, 1.311], [10.776, 8.715, 4.544], [5.477, 4.673, 3.2], [7.563, 5.748, 3.687], [0.801, 2.332, 0.44], [3.249, 3.286, 4.564], [10.748, 8.589, 2.008], [0.539, 10.908, 5.795], [8.935, 6.52, 6.917], [4.197, 4.226, 8.573], [8.382, 2.762, 6.134]], "Si": [[5.867, 7.831, 9.853], [0.057, 10.162, 4.43], [11.097, 4.811, 3.618], [1.574, 0.591, 9.144], [3.825, 9.422, 6.618], [11.016, 9.771, 0.96], [4.386, 9.902, 2.321], [1.287, 8.004, 11.011], [9.882, 5.468, 7.717], [0.589, 2.486, 2.019], [4.864, 2.78, 8.198], [7.69, 3.706, 7.25], [10.121, 7.852, 3.29], [5.721, 6.059, 0.688], [0.187, 2.616, 10.487], [2.8, 2.731, 6.016], [8.688, 2.894, 4.548], [6.187, 10.461, 11.339], [2.88, 4.955, 7.983], [3.393, 2.237, 3.337], [0.354, 5.533, 9.831]]}}, "run_times": ["melt and quench on the learned potential PET-MAD-S 1.6, 4 runs (103 atoms): 3,128 to 8,775 s each on 4 vCPUs (AMD EPYC, Intel Xeon).", "r²SCAN+rVV10 relaxation in VASP, 6 runs (103 atoms): 243 to 1,478 s each on 16 vCPUs (AMD EPYC, Intel Xeon).", "r²SCAN response to a field in VASP, 4 runs (103 atoms): 1,068 to 1,811 s each on 16 vCPUs (AMD EPYC).", "r²SCAN response to a field in VASP (again, by damped steps, as the Born charges had missed their sum rule), 4 runs (103 atoms): 1,287 to 3,135 s each on 16 vCPUs (AMD EPYC, Intel Xeon).", "r²SCAN+rVV10 force constants in VASP, 4 runs (103 atoms): 447 to 505 s each on 16 vCPUs (AMD EPYC, Intel Xeon).", "r²SCAN+rVV10 elastic constants in VASP, 6 runs (103 atoms): 625 to 2,068 s each on 16 vCPUs (AMD EPYC).", "HSE06 levels in VASP, 4 runs (103 atoms): 98 to 170 s each on 16 vCPUs (AMD EPYC, Intel Xeon).", "r²SCAN optical spectrum in VASP, 4 runs (103 atoms): 401 to 750 s each on 16 vCPUs (AMD EPYC, Intel Xeon).", "melt and quench on the learned potential PET-MAD-S 1.6 (with VASP's single points, to correct its pressure), 2 runs (103 atoms): 4,504 to 7,052 s each on 4 vCPUs (AMD EPYC)."]}